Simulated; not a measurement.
{"formula": "UNpSbN2", "space_group": "I4mm", "property": "magnetic ground state among collinear orders", "method": {"name": "r²SCAN", "program": "dft", "known_error": "On compounds of Ce, Yb and the actinides in our tests, it told rightly whether a magnet has a net moment or is an antiferromagnet in 29 of 41, and gave moments to 30 of 43 that have no magnetic order."}, "notes": ["The moments are spins alone, and a site's is that within a sphere whose radius is about 0.4 of its atom's shortest bond.", "The values with spin–orbit coupling rest on a further run, with no atom moved and the spins started along c. All the others leave it out. A small change in an actinide's spin doesn't show that the coupling matters little.", "A partly filled 5f shell has several states in r²SCAN, and a calculation can end in one that is up to 0.1 eV per atom above the lowest, with another gap and another ranking of the magnetic orders. In our tests, r²SCAN's volumes for metals with moments on uranium, plutonium or americium ran from 6% too small to 15% too large. In our tests against measurement, r²SCAN bound U₂N₃ too strongly, by 0.12 to 0.15 eV per atom, though it had UN's formation energy right.", "The moments on uranium and neptunium are the spins alone, without the orbital moment, which opposes the spin and is usually as large or larger. The real moments on uranium and neptunium, and their order, may be quite different, and in many such metals they vanish.", "DFT can miss strong correlation in the 5f bands of uranium and neptunium, so the real states at the Fermi level may be quite different.", "r²SCAN can give a metal moments that are too large, or that the real one lacks, and can choose the wrong order."], "caution": "Some of these results are doubtful; see the notes after them.", "values": {"magnetic_order": "antiferromagnetic", "kind_of_order_is_decided_in_this_method": false, "net_moment_μB_per_formula_unit": 0.0, "site_moments_μB": {"U": [1.19, -1.19], "Np": [2.78, -2.78], "Sb": [0.04, -0.04], "N": [0.13, -0.13]}, "with_spin_orbit": {"sizes_of_spin_moments_μB": {"U": 1.01, "Np": 2.57}}, "without_it_on_the_same_k_points": {"sizes_of_spin_moments_μB": {"U": 1.19, "Np": 2.78}}, "list_of_orders": [{"order": "the ground state's order (spins opposed in none of the Np–U pairs at 3.58 Å and all at 4.09 Å)", "energy_meV_per_magnetic_atom": -41}, {"order": "parallel spins", "energy_meV_per_magnetic_atom": 0}, {"order": "Np opposed to U (spins opposed in all of the Np–U pairs at 3.58 Å and all at 4.09 Å)", "energy_meV_per_magnetic_atom": 15.3}, {"order": "spins opposed in all of the Np–U pairs at 3.58 Å and none at 4.09 Å (0.9 μB on U)", "energy_meV_per_magnetic_atom": 32}]}, "structure": {"cell": {"a": 3.888, "c": 12.604}, "sites": [["U", "2a", 0, 0, 0], ["Np", "2a", 0, 0, 0.318], ["Sb", "2a", 0, 0, 0.6627], ["N", "4b", 0, 0.5, 0.417]], "relaxed_in": "r²SCAN", "starting_structure": "a calculated one from the Alexandria database"}, "ground_state": {"method": "r²SCAN", "program": "dft", "energy_above_hull_meV_per_atom": 0}, "notes_on_the_results": {"notes": ["By their coarse meshes of k-points, the list's energies can be several meV off.", "The magnetic order is undecided, since the states that were compared may fill their orbitals differently. The values are for the one that ends lowest. Spins are parallel out to 3.89 Å, and opposed in all of the Np–U pairs at 4.01 Å and in none of the Np–Np pairs at 5.50 Å. The spins form (001) layers 2.3 to 4.0 Å apart, two up and two down.", "This is the lowest state found from 21 collinear starts. The list's distances and energies, per U or Np atom, are from rougher runs with fewer k-points, on one structure close to the final one. With the two compared states relaxed and with the full k-points, this state lies 26 meV per U or Np atom below parallel spins. The list leaves out further states, from +105 up.", "Parallel spins weren't found with it split alike, so the difference between the two isn't a coupling of spins alone.", "A distortion to a lower symmetry strains the crystal by up to 0.3%, which is averaged out in the structure that is given.", "The ground state's bands, in r²SCAN, touch or overlap only slightly, and that functional can close a real gap.", "Spin–orbit coupling takes the ground state's density of states at the Fermi level from 0.10 to 0.28 per eV per atom."]}}